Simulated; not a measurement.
{"formula": "RuIrGa2", "space_group": "Fm-3m", "property": "Mössbauer parameters", "of": {"nucleus": "193Ir"}, "method": {"name": "r²SCAN", "program": "dft", "known_error": "In our tests its isomer shifts missed 7 measured ones by 0.12 mm/s on average, of a range of 2.5, but none was in an alloy."}, "notes": ["The parameters are for atoms at rest. They are calculated with harder PAW data than usual. Velocities are for the γ ray of 73 keV.", "The isomer shift is against Ir metal, from the density at the nucleus by a straight line that is fitted to the measured shifts of 7 sites. So few sites make the known error itself unsure, and five of them are complex ions, which we calculated in salts of our own choice.", "The values leave out spin–orbit coupling."], "values": {"sites": {"Ir": {"isomer_shift_mm_per_s": -0.98, "quadrupole_splitting_mm_per_s": 0}}}, "structure": {"cell": {"a": 6.013}, "sites": [["Ru", "4a", 0, 0, 0], ["Ir", "4b", 0.5, 0.5, 0.5], ["Ga", "8c", 0.25, 0.25, 0.25]], "relaxed_in": "r²SCAN", "starting_structure": "a calculated one from the Open Quantum Materials Database"}, "ground_state": {"method": "r²SCAN", "program": "dft", "energy_above_hull_meV_per_atom": 0, "magnetic_order": "none"}, "notes_on_the_results": {"notes": ["By Löwdin's projections, Ir's d orbitals hold 8.14 electrons. These counts move charge from anions to cations, so they compare only between sites with like neighbours, and to about 0.03 electron."]}, "run_times": {"this_property": ["r²SCAN single point with electric field gradients, 2 runs (4 atoms, 800 eV cutoff): 23 s (19×19×19 k-mesh) and 56 s (26×26×26 k-mesh) on 4 vCPUs (AMD EPYC).", "r²SCAN single point (4 atoms, 16×16×16 k-mesh): 10 s on 4 vCPUs (AMD EPYC).", "Together these used 5.9 vCPU-minutes."]}}